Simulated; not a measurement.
{"material": "amorphous B₀.₆Hf₀.₄O₁.₇ on 4H-SiC", "family": "amorphous insulators on GaN and silicon carbide", "design": {"channel": "4H-SiC", "host": "B", "guest": "Hf", "share": 0.4, "nitrogen": 0}, "what": "one periodic stack of amorphous B₀.₆Hf₀.₄O₁.₇ and 4H-SiC(0001), with two interfaces", "formula": "Hf16B24C120H24O80Si120", "method": "Quenched from the melt with the learned potential PET-MAD, and partly relaxed in r²SCAN with the channel's inner planes held. The barriers use this stack's line-up, HSE06 edges for the channel, and dielectric-dependent PBE0 edges for the vibrating glass. The channel is two mirrored halves, whose backs are capped with hydrogen and face each other across a gap.", "check_against_measurements": {"summary": "Barriers for holes were compared with 18 photoemission values from three groups, mostly of simple oxides on GaN. A change of insulator within one group's values was 0.63 eV off, against 1.03 eV for predicting no change, but among the metal oxides alone it was hardly better than predicting no change. Barriers for electrons failed the same check (1.6 eV off, no better than no change), and oxynitrides, the interface's own dipole and the other properties are unchecked.", "properties": {"barrier for holes": {"bar": "missed, with an error in a change of 0.63 eV, where 0.5 was allowed and predicting no change gives 1.03", "least_change_taken_as_resolved": "0.65 eV"}}, "failed": {"barrier for electrons": "an error in a change of 1.63 eV, against a bar of 0.50 and 1.60 for predicting no change"}}, "known_limit": "Against 12 measured cases on GaN and SiC, ten of this method's conduction edges were within about 0.8 eV, as often high as low. MgO's was about 3 eV too low, and that of an oxide of Al and Ti 1.5 eV too high. So a change in the barrier for electrons between insulators was no better than predicting none.", "caveats": ["By our own rule, a cell is partly crystallised if its cations' strongest Bragg peak is over half a perfect crystal's. Glassy ones have 0.15 to 0.4 of it, and some lie between.", "The hybrid's gaps of these glasses can miss those of real films by about 2 eV either way. Silica's is 9.9 eV against a measured 8.9 (Afanas'ev and Stesmans, 2000), and MgO's barriers on GaN are 2.3 eV for holes and 0.1 for electrons, against a measured 1.2 and 2.8 (Supardan and colleagues, 2019)."], "quench_ps": 13.8, "partly_crystallised": false, "strongest_bragg_peak_of_the_cations": 0.205, "barriers_ev": {"electrons": 1.907, "holes": 2.842}, "r2scan_gap_at_one_k_point_ev": 2.876, "largest_force_left_ev_angstrom": 0.122, "structure_from_learned_potential": {"lattice_angstrom": [[9.228, 5.328, 0.0], [-9.228, 5.328, 0.0], [0.0, 0.0, 46.127]], "sites_fractional": [["Si", 0.9986, 0.4996, 0.5941], ["Si", 0.1692, 0.8362, 0.5925], ["Si", 0.0006, 0.0031, 0.5945], ["Si", 0.1685, 0.3363, 0.5925], ["Si", 0.3286, 0.6672, 0.5915], ["Si", 0.3275, 0.1676, 0.5952], ["Si", 0.4996, 0.5011, 0.5943], ["Si", 0.6637, 0.8341, 0.5948], ["Si", 0.4933, 0.9979, 0.5931], ["Si", 0.6617, 0.331, 0.5949], ["Si", 0.8369, 0.6653, 0.5963], ["Si", 0.8337, 0.1698, 0.5934], ["C", 0.1627, 0.6667, 0.5793], ["C", 0.3321, 0.0042, 0.5796], ["C", 0.1647, 0.1675, 0.5795], ["C", 0.3347, 0.5028, 0.5795], ["C", 0.499, 0.834, 0.58], ["C", 0.4969, 0.3331, 0.5813], ["C", 0.6695, 0.6689, 0.5821], ["C", 0.8309, 0.9998, 0.5814], ["C", 0.6633, 0.1652, 0.5811], ["C", 0.8299, 0.4972, 0.581], ["C", 0.9997, 0.8342, 0.5815], ["C", 0.0001, 0.3349, 0.58], ["Si", 0.1655, 0.6664, 0.5389], ["Si", 0.333, 0.0012, 0.5392], ["Si", 0.1665, 0.1665, 0.5393], ["Si", 0.3338, 0.5002, 0.5391], ["Si", 0.5003, 0.8336, 0.5392], ["Si", 0.4992, 0.3331, 0.54], ["Si", 0.6675, 0.6672, 0.5403], ["Si", 0.8328, 0.9997, 0.5399], ["Si", 0.6659, 0.1666, 0.5397], ["Si", 0.8323, 0.4995, 0.54], ["Si", 0.9997, 0.8333, 0.54], ["Si", 1.0, 0.3336, 0.5393], ["C", 0.1667, 0.5, 0.526], ["C", 0.3333, 0.8333, 0.526], ["C", 0.1667, 1.0, 0.526], ["C", 0.3333, 0.3333, 0.526], ["C", 0.5, 0.6667, 0.526], ["C", 0.5, 0.1667, 0.526], ["C", 0.6667, 0.5, 0.526], ["C", 0.8333, 0.8333, 0.526], ["C", 0.6667, 1.0, 0.526], ["C", 0.8333, 0.3333, 0.526], ["C", 0.0, 0.6667, 0.526], ["C", 0.0, 0.1667, 0.526], ["Si", 0.1667, 0.5, 0.4849], ["Si", 0.3333, 0.8333, 0.4849], ["Si", 0.1667, 1.0, 0.4849], ["Si", 0.3333, 0.3333, 0.4849], ["Si", 0.5, 0.6667, 0.4849], ["Si", 0.5, 0.1667, 0.4849], ["Si", 0.6667, 0.5, 0.4849], ["Si", 0.8333, 0.8333, 0.4849], ["Si", 0.6667, 1.0, 0.4849], ["Si", 0.8333, 0.3333, 0.4849], ["Si", 0.0, 0.6667, 0.4849], ["Si", 0.0, 0.1667, 0.4849], ["C", 0.1667, 0.6667, 0.4713], ["C", 0.3333, 0.0, 0.4713], ["C", 0.1667, 0.1667, 0.4713], ["C", 0.3333, 0.5, 0.4713], ["C", 0.5, 0.8333, 0.4713], ["C", 0.5, 0.3333, 0.4713], ["C", 0.6667, 0.6667, 0.4713], ["C", 0.8333, 0.0, 0.4713], ["C", 0.6667, 0.1667, 0.4713], ["C", 0.8333, 0.5, 0.4713], ["C", 0.0, 0.8333, 0.4713], ["C", 0.0, 0.3333, 0.4713], ["Si", 0.1667, 0.6667, 0.4303], ["Si", 0.3333, 0.0, 0.4303], ["Si", 0.1667, 0.1667, 0.4303], ["Si", 0.3333, 0.5, 0.4303], ["Si", 0.5, 0.8333, 0.4303], ["Si", 0.5, 0.3333, 0.4303], ["Si", 0.6667, 0.6667, 0.4303], ["Si", 0.8333, 0.0, 0.4303], ["Si", 0.6667, 0.1667, 0.4303], ["Si", 0.8333, 0.5, 0.4303], ["Si", 0.0, 0.8333, 0.4303], ["Si", 0.0, 0.3333, 0.4303], ["C", 1.0, 0.5, 0.4168], ["C", 0.1667, 0.8333, 0.4168], ["C", 0.0, 0.0, 0.4168], ["C", 0.1667, 0.3333, 0.4168], ["C", 0.3333, 0.6667, 0.4168], ["C", 0.3333, 0.1667, 0.4168], ["C", 0.5, 0.5, 0.4168], ["C", 0.6667, 0.8333, 0.4168], ["C", 0.5, 1.0, 0.4168], ["C", 0.6667, 0.3333, 0.4168], ["C", 0.8333, 0.6667, 0.4168], ["C", 0.8333, 0.1667, 0.4168], ["Si", 1.0, 0.5, 0.3758], ["Si", 0.1667, 0.8333, 0.3758], ["Si", 0.0, 0.0, 0.3758], ["Si", 0.1667, 0.3333, 0.3758], ["Si", 0.3333, 0.6667, 0.3758], ["Si", 0.3333, 0.1667, 0.3758], ["Si", 0.5, 0.5, 0.3758], ["Si", 0.6667, 0.8333, 0.3758], ["Si", 0.5, 1.0, 0.3758], ["Si", 0.6667, 0.3333, 0.3758], ["Si", 0.8333, 0.6667, 0.3758], ["Si", 0.8333, 0.1667, 0.3758], ["C", 0.1667, 0.6667, 0.3621], ["C", 0.3333, 0.0, 0.3621], ["C", 0.1667, 0.1667, 0.3621], ["C", 0.3333, 0.5, 0.3621], ["C", 0.5, 0.8333, 0.3621], ["C", 0.5, 0.3333, 0.3621], ["C", 0.6667, 0.6667, 0.3621], ["C", 0.8333, 0.0, 0.3621], ["C", 0.6667, 0.1667, 0.3621], ["C", 0.8333, 0.5, 0.3621], ["C", 0.0, 0.8333, 0.3621], ["C", 0.0, 0.3333, 0.3621], ["H", 0.1667, 0.6667, 0.3389], ["H", 0.3333, 0.0, 0.3389], ["H", 0.1667, 0.1667, 0.3389], ["H", 0.3333, 0.5, 0.3389], ["H", 0.5, 0.8333, 0.3389], ["H", 0.5, 0.3333, 0.3389], ["H", 0.6667, 0.6667, 0.3389], ["H", 0.8333, 0.0, 0.3389], ["H", 0.6667, 0.1667, 0.3389], ["H", 0.8333, 0.5, 0.3389], ["H", 0.0, 0.8333, 0.3389], ["H", 0.0, 0.3333, 0.3389], ["Si", 0.9974, 0.5039, 0.0013], ["Si", 0.1697, 0.8374, 0.0001], ["Si", 0.0029, 0.0037, 0.9995], ["Si", 0.1611, 0.3362, 0.9975], ["Si", 0.331, 0.6698, 0.9978], ["Si", 0.3363, 0.1703, 0.9992], ["Si", 0.5046, 0.5093, 0.9996], ["Si", 0.6678, 0.8358, 0.0016], ["Si", 0.5042, 0.0032, 0.0008], ["Si", 0.6667, 0.3382, 0.9999], ["Si", 0.8299, 0.6716, 0.0002], ["Si", 0.8351, 0.1732, 0.0011], ["C", 0.1673, 0.6697, 0.0134], ["C", 0.3363, 0.0039, 0.014], ["C", 0.1684, 0.1718, 0.0122], ["C", 0.3324, 0.5027, 0.0112], ["C", 0.4994, 0.8338, 0.0132], ["C", 0.5002, 0.3391, 0.0128], ["C", 0.6673, 0.6714, 0.0153], ["C", 0.8348, 0.0042, 0.0133], ["C", 0.6678, 0.1717, 0.0138], ["C", 0.8315, 0.5055, 0.0138], ["C", 0.0002, 0.8354, 0.0129], ["C", 1.0, 0.3376, 0.0144], ["Si", 0.1673, 0.6672, 0.0544], ["Si", 0.3339, 0.0007, 0.0546], ["Si", 0.1671, 0.168, 0.0538], ["Si", 0.3328, 0.5003, 0.0535], ["Si", 0.4992, 0.8327, 0.0545], ["Si", 0.4998, 0.3344, 0.0542], ["Si", 0.6667, 0.6671, 0.0553], ["Si", 0.8339, 0.0007, 0.0546], ["Si", 0.6668, 0.1678, 0.0547], ["Si", 0.8328, 0.5011, 0.0547], ["Si", 0.0, 0.8335, 0.0543], ["Si", 0.0003, 0.334, 0.0548], ["C", 0.1667, 0.5, 0.0681], ["C", 0.3333, 0.8333, 0.0681], ["C", 0.1667, 1.0, 0.0681], ["C", 0.3333, 0.3333, 0.0681], ["C", 0.5, 0.6667, 0.0681], ["C", 0.5, 0.1667, 0.0681], ["C", 0.6667, 0.5, 0.0681], ["C", 0.8333, 0.8333, 0.0681], ["C", 0.6667, 1.0, 0.0681], ["C", 0.8333, 0.3333, 0.0681], ["C", 0.0, 0.6667, 0.0681], ["C", 0.0, 0.1667, 0.0681], ["Si", 0.1667, 0.5, 0.1092], ["Si", 0.3333, 0.8333, 0.1092], ["Si", 0.1667, 1.0, 0.1092], ["Si", 0.3333, 0.3333, 0.1092], ["Si", 0.5, 0.6667, 0.1092], ["Si", 0.5, 0.1667, 0.1092], ["Si", 0.6667, 0.5, 0.1092], ["Si", 0.8333, 0.8333, 0.1092], ["Si", 0.6667, 1.0, 0.1092], ["Si", 0.8333, 0.3333, 0.1092], ["Si", 0.0, 0.6667, 0.1092], ["Si", 0.0, 0.1667, 0.1092], ["C", 0.1667, 0.6667, 0.1228], ["C", 0.3333, 0.0, 0.1228], ["C", 0.1667, 0.1667, 0.1228], ["C", 0.3333, 0.5, 0.1228], ["C", 0.5, 0.8333, 0.1228], ["C", 0.5, 0.3333, 0.1228], ["C", 0.6667, 0.6667, 0.1228], ["C", 0.8333, 0.0, 0.1228], ["C", 0.6667, 0.1667, 0.1228], ["C", 0.8333, 0.5, 0.1228], ["C", 0.0, 0.8333, 0.1228], ["C", 0.0, 0.3333, 0.1228], ["Si", 0.1667, 0.6667, 0.1638], ["Si", 0.3333, 0.0, 0.1638], ["Si", 0.1667, 0.1667, 0.1638], ["Si", 0.3333, 0.5, 0.1638], ["Si", 0.5, 0.8333, 0.1638], ["Si", 0.5, 0.3333, 0.1638], ["Si", 0.6667, 0.6667, 0.1638], ["Si", 0.8333, 0.0, 0.1638], ["Si", 0.6667, 0.1667, 0.1638], ["Si", 0.8333, 0.5, 0.1638], ["Si", 0.0, 0.8333, 0.1638], ["Si", 0.0, 0.3333, 0.1638], ["C", 1.0, 0.5, 0.1773], ["C", 0.1667, 0.8333, 0.1773], ["C", 0.0, 0.0, 0.1773], ["C", 0.1667, 0.3333, 0.1773], ["C", 0.3333, 0.6667, 0.1773], ["C", 0.3333, 0.1667, 0.1773], ["C", 0.5, 0.5, 0.1773], ["C", 0.6667, 0.8333, 0.1773], ["C", 0.5, 1.0, 0.1773], ["C", 0.6667, 0.3333, 0.1773], ["C", 0.8333, 0.6667, 0.1773], ["C", 0.8333, 0.1667, 0.1773], ["Si", 1.0, 0.5, 0.2183], ["Si", 0.1667, 0.8333, 0.2183], ["Si", 0.0, 0.0, 0.2183], ["Si", 0.1667, 0.3333, 0.2183], ["Si", 0.3333, 0.6667, 0.2183], ["Si", 0.3333, 0.1667, 0.2183], ["Si", 0.5, 0.5, 0.2183], ["Si", 0.6667, 0.8333, 0.2183], ["Si", 0.5, 1.0, 0.2183], ["Si", 0.6667, 0.3333, 0.2183], ["Si", 0.8333, 0.6667, 0.2183], ["Si", 0.8333, 0.1667, 0.2183], ["C", 0.1667, 0.6667, 0.232], ["C", 0.3333, 0.0, 0.232], ["C", 0.1667, 0.1667, 0.232], ["C", 0.3333, 0.5, 0.232], ["C", 0.5, 0.8333, 0.232], ["C", 0.5, 0.3333, 0.232], ["C", 0.6667, 0.6667, 0.232], ["C", 0.8333, 0.0, 0.232], ["C", 0.6667, 0.1667, 0.232], ["C", 0.8333, 0.5, 0.232], ["C", 0.0, 0.8333, 0.232], ["C", 0.0, 0.3333, 0.232], ["H", 0.1667, 0.6667, 0.2552], ["H", 0.3333, 0.0, 0.2552], ["H", 0.1667, 0.1667, 0.2552], ["H", 0.3333, 0.5, 0.2552], ["H", 0.5, 0.8333, 0.2552], ["H", 0.5, 0.3333, 0.2552], ["H", 0.6667, 0.6667, 0.2552], ["H", 0.8333, 0.0, 0.2552], ["H", 0.6667, 0.1667, 0.2552], ["H", 0.8333, 0.5, 0.2552], ["H", 0.0, 0.8333, 0.2552], ["H", 0.0, 0.3333, 0.2552], ["O", 0.6656, 0.6787, 0.9232], ["B", 0.6093, 0.7358, 0.9032], ["O", 0.1139, 0.9928, 0.9206], ["O", 0.2439, 0.9949, 0.7049], ["O", 0.3064, 0.1632, 0.6305], ["O", 0.3228, 0.0327, 0.8976], ["O", 0.0797, 0.7047, 0.7406], ["O", 0.6724, 0.8218, 0.9653], ["O", 0.3669, 0.438, 0.8824], ["O", 0.8559, 0.4581, 0.9131], ["O", 0.9909, 0.9338, 0.7407], ["O", 0.1832, 0.5519, 0.9203], ["Hf", 0.0081, 0.3855, 0.9365], ["B", 0.6656, 0.6903, 0.9551], ["Hf", 0.3478, 0.9996, 0.9423], ["O", 0.2984, 0.1263, 0.7463], ["O", 0.0101, 0.001, 0.9647], ["O", 0.69, 0.9695, 0.8], ["B", 0.3429, 0.4096, 0.6957], ["B", 0.1919, 0.2691, 0.7919], ["O", 0.271, 0.2633, 0.6941], ["B", 0.719, 0.361, 0.7645], ["O", 0.6452, 0.321, 0.6302], ["Hf", 0.1276, 0.1353, 0.7303], ["O", 0.5145, 0.0013, 0.9651], ["O", 0.5674, 0.6752, 0.8766], ["B", 0.326, 0.3029, 0.8726], ["Hf", 0.6982, 0.134, 0.8207], ["B", 0.0331, 0.3679, 0.6935], ["O", 0.6462, 0.4827, 0.8137], ["Hf", 0.053, 0.49, 0.7433], ["O", 0.3205, 0.2652, 0.7993], ["B", 0.6973, 0.3927, 0.8184], ["O", 0.1571, 0.3377, 0.8124], ["O", 0.5731, 0.0922, 0.914], ["O", 0.1148, 0.2143, 0.768], ["O", 0.8365, 0.8163, 0.6907], ["O", 0.3295, 0.8063, 0.9193], ["O", 0.3217, 0.6722, 0.6268], ["Hf", 0.5315, 0.662, 0.7421], ["O", 0.6428, 0.0781, 0.8624], ["O", 0.9925, 0.2785, 0.669], ["O", 0.8117, 0.5542, 0.6935], ["O", 0.3273, 0.89, 0.671], ["B", 0.372, 0.0047, 0.828], ["O", 0.4916, 0.0796, 0.8117], ["O", 0.7067, 0.6314, 0.738], ["O", 0.0603, 0.3235, 0.7198], ["O", 0.4971, 0.5094, 0.6297], ["O", 0.6106, 0.8703, 0.7518], ["B", 0.0326, 0.3464, 0.806], ["B", 0.64, 0.8618, 0.7805], ["O", 0.835, 0.1779, 0.9655], ["B", 0.4474, 0.5585, 0.8653], ["O", 0.1869, 0.8477, 0.965], ["O", 0.8343, 0.4285, 0.7458], ["B", 0.322, 0.1939, 0.8247], ["B", 0.2148, 0.8847, 0.6862], ["O", 0.287, 0.4831, 0.6819], ["O", 0.0083, 0.0184, 0.6296], ["O", 0.1819, 0.3427, 0.6276], ["Hf", 0.1548, 0.1832, 0.6534], ["Hf", 0.4243, 0.614, 0.6527], ["O", 0.0311, 0.4947, 0.6939], ["B", 0.8806, 0.9533, 0.6834], ["O", 0.7984, 0.6752, 0.964], ["B", 0.215, 0.0689, 0.8995], ["O", 0.2721, 0.6612, 0.7415], ["B", 0.6629, 0.8661, 0.6604], ["B", 0.6548, 0.2933, 0.6588], ["O", 0.6679, 0.348, 0.9646], ["B", 0.2959, 0.0141, 0.7334], ["Hf", 0.7054, 0.4824, 0.9329], ["O", 0.5943, 0.8547, 0.9076], ["O", 0.5884, 0.3224, 0.753], ["Hf", 0.9136, 0.747, 0.7224], ["O", 0.3485, 0.1608, 0.964], ["O", 0.5695, 0.295, 0.6802], ["O", 0.4779, 0.49, 0.7081], ["O", 0.9129, 0.2622, 0.8212], ["O", 0.7855, 0.9853, 0.6694], ["O", 0.8532, 0.2234, 0.9092], ["O", 0.6085, 0.7187, 0.7873], ["B", 0.2773, 0.6752, 0.9343], ["O", 0.3533, 0.8981, 0.8473], ["O", 0.6383, 0.8224, 0.631], ["Hf", 0.729, 0.04, 0.9326], ["O", 0.2684, 0.0498, 0.8272], ["O", 0.3242, 0.9108, 0.7443], ["O", 0.8361, 0.1784, 0.6284], ["O", 0.9835, 0.5011, 0.9663], ["O", 0.7772, 0.2867, 0.6676], ["O", 0.3968, 0.497, 0.765], ["Hf", 0.4833, 0.5127, 0.8038], ["Hf", 0.6295, 0.4245, 0.715], ["O", 0.8583, 0.6584, 0.6312], ["O", 0.3267, 0.6759, 0.9622], ["O", 0.5562, 0.7747, 0.6786], ["O", 0.5836, 0.3508, 0.9028], ["O", 0.1322, 0.3365, 0.9627], ["O", 0.7145, 0.3395, 0.8443], ["O", 0.5412, 0.5486, 0.9643], ["O", 0.8901, 0.0009, 0.922], ["O", 0.4635, 0.9785, 0.6285], ["O", 0.7335, 0.3345, 0.794], ["B", 0.3302, 0.9021, 0.6416], ["O", 0.2192, 0.1854, 0.8868], ["Hf", 0.9523, 0.5949, 0.6615], ["Hf", 0.7103, 0.2783, 0.8877], ["B", 0.8673, 0.2475, 0.6541], ["O", 0.4137, 0.5679, 0.8376], ["O", 0.0195, 0.0634, 0.6885], ["O", 0.1964, 0.8424, 0.6279], ["Hf", 0.4554, 0.9311, 0.8844], ["B", 0.0015, 0.0008, 0.9353], ["O", 0.3872, 0.2902, 0.8472], ["B", 0.2325, 0.7648, 0.7423], ["O", 0.0002, 0.5006, 0.6292], ["O", 0.0442, 0.4357, 0.7836], ["O", 0.0741, 0.7795, 0.6838]]}, "structure_after_r2scan": {"lattice_angstrom": [[9.228, 5.328, 0.0], [-9.228, 5.328, 0.0], [0.0, 0.0, 46.127]], "sites_fractional": [["Si", 0.0006, 0.4967, 0.5935], ["Si", 0.1714, 0.8355, 0.593], ["Si", 0.002, 0.0032, 0.5949], ["Si", 0.1701, 0.335, 0.5924], ["Si", 0.3301, 0.6657, 0.5923], ["Si", 0.3289, 0.1663, 0.595], ["Si", 0.5018, 0.499, 0.5936], ["Si", 0.664, 0.8308, 0.5953], ["Si", 0.4949, 0.9971, 0.5932], ["Si", 0.6621, 0.3289, 0.5949], ["Si", 0.8383, 0.6625, 0.5965], ["Si", 0.8336, 0.1665, 0.5932], ["C", 0.1644, 0.6657, 0.5797], ["C", 0.3335, 0.0029, 0.5796], ["C", 0.1659, 0.1665, 0.5795], ["C", 0.3362, 0.502, 0.5795], ["C", 0.5, 0.8327, 0.5805], ["C", 0.4984, 0.3312, 0.581], ["C", 0.6712, 0.6673, 0.5821], ["C", 0.8312, 0.9973, 0.5817], ["C", 0.6644, 0.1641, 0.5812], ["C", 0.8311, 0.495, 0.5812], ["C", 0.0011, 0.8334, 0.5822], ["C", 0.0006, 0.3317, 0.5799], ["Si", 0.166, 0.6663, 0.5391], ["Si", 0.3332, 0.0011, 0.5392], ["Si", 0.1666, 0.1663, 0.5393], ["Si", 0.334, 0.5003, 0.5391], ["Si", 0.5004, 0.8333, 0.5395], ["Si", 0.4993, 0.3326, 0.5398], ["Si", 0.6681, 0.6671, 0.5403], ["Si", 0.8328, 0.999, 0.54], ["Si", 0.6659, 0.1663, 0.5397], ["Si", 0.8324, 0.4989, 0.54], ["Si", 0.0, 0.8333, 0.5403], ["Si", 0.0, 0.3329, 0.5392], ["C", 0.1667, 0.5, 0.526], ["C", 0.3333, 0.8333, 0.526], ["C", 0.1667, 1.0, 0.526], ["C", 0.3333, 0.3333, 0.526], ["C", 0.5, 0.6667, 0.526], ["C", 0.5, 0.1667, 0.526], ["C", 0.6667, 0.5, 0.526], ["C", 0.8333, 0.8333, 0.526], ["C", 0.6667, 1.0, 0.526], ["C", 0.8333, 0.3333, 0.526], ["C", 0.0, 0.6667, 0.526], ["C", 0.0, 0.1667, 0.526], ["Si", 0.1667, 0.5, 0.4849], ["Si", 0.3333, 0.8333, 0.4849], ["Si", 0.1667, 1.0, 0.4849], ["Si", 0.3333, 0.3333, 0.4849], ["Si", 0.5, 0.6667, 0.4849], ["Si", 0.5, 0.1667, 0.4849], ["Si", 0.6667, 0.5, 0.4849], ["Si", 0.8333, 0.8333, 0.4849], ["Si", 0.6667, 1.0, 0.4849], ["Si", 0.8333, 0.3333, 0.4849], ["Si", 0.0, 0.6667, 0.4849], ["Si", 0.0, 0.1667, 0.4849], ["C", 0.1667, 0.6667, 0.4713], ["C", 0.3333, 0.0, 0.4713], ["C", 0.1667, 0.1667, 0.4713], ["C", 0.3333, 0.5, 0.4713], ["C", 0.5, 0.8333, 0.4713], ["C", 0.5, 0.3333, 0.4713], ["C", 0.6667, 0.6667, 0.4713], ["C", 0.8333, 0.0, 0.4713], ["C", 0.6667, 0.1667, 0.4713], ["C", 0.8333, 0.5, 0.4713], ["C", 0.0, 0.8333, 0.4713], ["C", 0.0, 0.3333, 0.4713], ["Si", 0.1667, 0.6667, 0.4303], ["Si", 0.3333, 0.0, 0.4303], ["Si", 0.1667, 0.1667, 0.4303], ["Si", 0.3333, 0.5, 0.4303], ["Si", 0.5, 0.8333, 0.4303], ["Si", 0.5, 0.3333, 0.4303], ["Si", 0.6667, 0.6667, 0.4303], ["Si", 0.8333, 0.0, 0.4303], ["Si", 0.6667, 0.1667, 0.4303], ["Si", 0.8333, 0.5, 0.4303], ["Si", 0.0, 0.8333, 0.4303], ["Si", 0.0, 0.3333, 0.4303], ["C", 1.0, 0.5, 0.4168], ["C", 0.1667, 0.8333, 0.4168], ["C", 0.0, 0.0, 0.4168], ["C", 0.1667, 0.3333, 0.4168], ["C", 0.3333, 0.6667, 0.4168], ["C", 0.3333, 0.1667, 0.4168], ["C", 0.5, 0.5, 0.4168], ["C", 0.6667, 0.8333, 0.4168], ["C", 0.5, 1.0, 0.4168], ["C", 0.6667, 0.3333, 0.4168], ["C", 0.8333, 0.6667, 0.4168], ["C", 0.8333, 0.1667, 0.4168], ["Si", 1.0, 0.5, 0.3758], ["Si", 0.1667, 0.8333, 0.3758], ["Si", 0.0, 0.0, 0.3758], ["Si", 0.1667, 0.3333, 0.3758], ["Si", 0.3333, 0.6667, 0.3758], ["Si", 0.3333, 0.1667, 0.3758], ["Si", 0.5, 0.5, 0.3758], ["Si", 0.6667, 0.8333, 0.3758], ["Si", 0.5, 1.0, 0.3758], ["Si", 0.6667, 0.3333, 0.3758], ["Si", 0.8333, 0.6667, 0.3758], ["Si", 0.8333, 0.1667, 0.3758], ["C", 0.1667, 0.6667, 0.3621], ["C", 0.3333, 0.0, 0.3621], ["C", 0.1667, 0.1667, 0.3621], ["C", 0.3333, 0.5, 0.3621], ["C", 0.5, 0.8333, 0.3621], ["C", 0.5, 0.3333, 0.3621], ["C", 0.6667, 0.6667, 0.3621], ["C", 0.8333, 0.0, 0.3621], ["C", 0.6667, 0.1667, 0.3621], ["C", 0.8333, 0.5, 0.3621], ["C", 0.0, 0.8333, 0.3621], ["C", 0.0, 0.3333, 0.3621], ["H", 0.1667, 0.6667, 0.3389], ["H", 0.3333, 0.0, 0.3389], ["H", 0.1667, 0.1667, 0.3389], ["H", 0.3333, 0.5, 0.3389], ["H", 0.5, 0.8333, 0.3389], ["H", 0.5, 0.3333, 0.3389], ["H", 0.6667, 0.6667, 0.3389], ["H", 0.8333, 0.0, 0.3389], ["H", 0.6667, 0.1667, 0.3389], ["H", 0.8333, 0.5, 0.3389], ["H", 0.0, 0.8333, 0.3389], ["H", 0.0, 0.3333, 0.3389], ["Si", 0.9969, 0.4999, 0.0012], ["Si", 0.1688, 0.8335, 0.0002], ["Si", 0.003, 0.0005, 0.9995], ["Si", 0.161, 0.3321, 0.9982], ["Si", 0.33, 0.6656, 0.9985], ["Si", 0.3358, 0.1662, 0.9992], ["Si", 0.5031, 0.5054, 0.9999], ["Si", 0.6669, 0.8316, 0.0015], ["Si", 0.5031, 0.9992, 0.0012], ["Si", 0.6662, 0.3348, 0.0001], ["Si", 0.8294, 0.6676, 0.0005], ["Si", 0.8338, 0.1683, 0.0011], ["C", 0.1662, 0.6661, 0.0136], ["C", 0.3354, 0.0004, 0.0141], ["C", 0.1682, 0.1682, 0.0123], ["C", 0.3318, 0.4994, 0.0117], ["C", 0.4991, 0.8303, 0.0134], ["C", 0.4996, 0.3357, 0.0128], ["C", 0.6668, 0.6681, 0.0153], ["C", 0.8345, 0.0002, 0.0132], ["C", 0.6672, 0.1684, 0.0139], ["C", 0.8314, 0.5022, 0.0138], ["C", 0.9997, 0.8325, 0.0129], ["C", 0.9988, 0.3339, 0.0144], ["Si", 0.1669, 0.6665, 0.0544], ["Si", 0.3337, 0.0001, 0.0546], ["Si", 0.1672, 0.1673, 0.0539], ["Si", 0.3327, 0.4996, 0.0537], ["Si", 0.4993, 0.8321, 0.0545], ["Si", 0.4996, 0.3337, 0.0541], ["Si", 0.6666, 0.6667, 0.0553], ["Si", 0.8337, 0.9999, 0.0545], ["Si", 0.6667, 0.1673, 0.0547], ["Si", 0.8328, 0.5006, 0.0546], ["Si", 0.9998, 0.8328, 0.0543], ["Si", 1.0, 0.3333, 0.0547], ["C", 0.1667, 0.5, 0.0681], ["C", 0.3333, 0.8333, 0.0681], ["C", 0.1667, 1.0, 0.0681], ["C", 0.3333, 0.3333, 0.0681], ["C", 0.5, 0.6667, 0.0681], ["C", 0.5, 0.1667, 0.0681], ["C", 0.6667, 0.5, 0.0681], ["C", 0.8333, 0.8333, 0.0681], ["C", 0.6667, 1.0, 0.0681], ["C", 0.8333, 0.3333, 0.0681], ["C", 0.0, 0.6667, 0.0681], ["C", 0.0, 0.1667, 0.0681], ["Si", 0.1667, 0.5, 0.1092], ["Si", 0.3333, 0.8333, 0.1092], ["Si", 0.1667, 1.0, 0.1092], ["Si", 0.3333, 0.3333, 0.1092], ["Si", 0.5, 0.6667, 0.1092], ["Si", 0.5, 0.1667, 0.1092], ["Si", 0.6667, 0.5, 0.1092], ["Si", 0.8333, 0.8333, 0.1092], ["Si", 0.6667, 1.0, 0.1092], ["Si", 0.8333, 0.3333, 0.1092], ["Si", 0.0, 0.6667, 0.1092], ["Si", 0.0, 0.1667, 0.1092], ["C", 0.1667, 0.6667, 0.1228], ["C", 0.3333, 0.0, 0.1228], ["C", 0.1667, 0.1667, 0.1228], ["C", 0.3333, 0.5, 0.1228], ["C", 0.5, 0.8333, 0.1228], ["C", 0.5, 0.3333, 0.1228], ["C", 0.6667, 0.6667, 0.1228], ["C", 0.8333, 0.0, 0.1228], ["C", 0.6667, 0.1667, 0.1228], ["C", 0.8333, 0.5, 0.1228], ["C", 0.0, 0.8333, 0.1228], ["C", 0.0, 0.3333, 0.1228], ["Si", 0.1667, 0.6667, 0.1638], ["Si", 0.3333, 0.0, 0.1638], ["Si", 0.1667, 0.1667, 0.1638], ["Si", 0.3333, 0.5, 0.1638], ["Si", 0.5, 0.8333, 0.1638], ["Si", 0.5, 0.3333, 0.1638], ["Si", 0.6667, 0.6667, 0.1638], ["Si", 0.8333, 0.0, 0.1638], ["Si", 0.6667, 0.1667, 0.1638], ["Si", 0.8333, 0.5, 0.1638], ["Si", 0.0, 0.8333, 0.1638], ["Si", 0.0, 0.3333, 0.1638], ["C", 1.0, 0.5, 0.1773], ["C", 0.1667, 0.8333, 0.1773], ["C", 0.0, 0.0, 0.1773], ["C", 0.1667, 0.3333, 0.1773], ["C", 0.3333, 0.6667, 0.1773], ["C", 0.3333, 0.1667, 0.1773], ["C", 0.5, 0.5, 0.1773], ["C", 0.6667, 0.8333, 0.1773], ["C", 0.5, 1.0, 0.1773], ["C", 0.6667, 0.3333, 0.1773], ["C", 0.8333, 0.6667, 0.1773], ["C", 0.8333, 0.1667, 0.1773], ["Si", 1.0, 0.5, 0.2183], ["Si", 0.1667, 0.8333, 0.2183], ["Si", 0.0, 0.0, 0.2183], ["Si", 0.1667, 0.3333, 0.2183], ["Si", 0.3333, 0.6667, 0.2183], ["Si", 0.3333, 0.1667, 0.2183], ["Si", 0.5, 0.5, 0.2183], ["Si", 0.6667, 0.8333, 0.2183], ["Si", 0.5, 1.0, 0.2183], ["Si", 0.6667, 0.3333, 0.2183], ["Si", 0.8333, 0.6667, 0.2183], ["Si", 0.8333, 0.1667, 0.2183], ["C", 0.1667, 0.6667, 0.232], ["C", 0.3333, 0.0, 0.232], ["C", 0.1667, 0.1667, 0.232], ["C", 0.3333, 0.5, 0.232], ["C", 0.5, 0.8333, 0.232], ["C", 0.5, 0.3333, 0.232], ["C", 0.6667, 0.6667, 0.232], ["C", 0.8333, 0.0, 0.232], ["C", 0.6667, 0.1667, 0.232], ["C", 0.8333, 0.5, 0.232], ["C", 0.0, 0.8333, 0.232], ["C", 0.0, 0.3333, 0.232], ["H", 0.1667, 0.6667, 0.2552], ["H", 0.3333, 0.0, 0.2552], ["H", 0.1667, 0.1667, 0.2552], ["H", 0.3333, 0.5, 0.2552], ["H", 0.5, 0.8333, 0.2552], ["H", 0.5, 0.3333, 0.2552], ["H", 0.6667, 0.6667, 0.2552], ["H", 0.8333, 0.0, 0.2552], ["H", 0.6667, 0.1667, 0.2552], ["H", 0.8333, 0.5, 0.2552], ["H", 0.0, 0.8333, 0.2552], ["H", 0.0, 0.3333, 0.2552], ["O", 0.6641, 0.6647, 0.9228], ["B", 0.6088, 0.7201, 0.9021], ["O", 0.1158, 0.985, 0.9206], ["O", 0.2077, 0.943, 0.711], ["O", 0.3098, 0.1632, 0.6305], ["O", 0.3231, 0.0197, 0.8975], ["O", 0.064, 0.671, 0.7427], ["O", 0.6719, 0.8152, 0.9648], ["O", 0.3857, 0.4242, 0.8789], ["O", 0.86, 0.4436, 0.9137], ["O", 0.9796, 0.9203, 0.7417], ["O", 0.1841, 0.5393, 0.9212], ["Hf", 0.0074, 0.3733, 0.9372], ["B", 0.6627, 0.6796, 0.9549], ["Hf", 0.3479, 0.9917, 0.9426], ["O", 0.3016, 0.0978, 0.7493], ["O", 0.0137, 0.9975, 0.9647], ["O", 0.6846, 0.9387, 0.8014], ["B", 0.3558, 0.3769, 0.6959], ["B", 0.2107, 0.264, 0.7925], ["O", 0.2866, 0.2306, 0.6965], ["B", 0.7151, 0.3495, 0.7687], ["O", 0.6412, 0.3159, 0.6306], ["Hf", 0.1328, 0.1147, 0.731], ["O", 0.5122, 0.9938, 0.9657], ["O", 0.5758, 0.6654, 0.8749], ["B", 0.3411, 0.2851, 0.8715], ["Hf", 0.6995, 0.1058, 0.8223], ["B", 0.0345, 0.3474, 0.6935], ["O", 0.694, 0.4857, 0.8183], ["Hf", 0.0395, 0.4553, 0.7432], ["O", 0.3389, 0.2617, 0.8009], ["B", 0.7258, 0.381, 0.8214], ["O", 0.1616, 0.3195, 0.813], ["O", 0.5715, 0.0745, 0.9145], ["O", 0.1415, 0.2119, 0.7675], ["O", 0.8577, 0.8045, 0.6874], ["O", 0.3265, 0.7938, 0.92], ["O", 0.3251, 0.6661, 0.6279], ["Hf", 0.5449, 0.6507, 0.7396], ["O", 0.6418, 0.0553, 0.8637], ["O", 0.992, 0.2627, 0.6684], ["O", 0.8183, 0.5375, 0.6955], ["O", 0.3346, 0.9153, 0.6718], ["B", 0.3737, 0.9858, 0.8274], ["O", 0.4983, 0.0645, 0.8125], ["O", 0.7209, 0.6234, 0.7358], ["O", 0.0587, 0.2973, 0.7195], ["O", 0.5024, 0.5026, 0.6291], ["O", 0.6027, 0.8508, 0.7527], ["B", 0.0314, 0.3141, 0.8058], ["B", 0.6459, 0.8398, 0.7802], ["O", 0.8326, 0.1664, 0.9654], ["B", 0.4739, 0.5408, 0.8617], ["O", 0.186, 0.8417, 0.9652], ["O", 0.8052, 0.3758, 0.7449], ["B", 0.3349, 0.1763, 0.8244], ["B", 0.2108, 0.8675, 0.6871], ["O", 0.2872, 0.4334, 0.6798], ["O", 0.0136, 0.025, 0.63], ["O", 0.1888, 0.3451, 0.6275], ["Hf", 0.163, 0.1858, 0.6541], ["Hf", 0.4165, 0.5895, 0.6521], ["O", 0.0357, 0.4748, 0.6946], ["B", 0.8898, 0.9411, 0.6821], ["O", 0.7965, 0.6668, 0.9641], ["B", 0.2172, 0.0587, 0.8994], ["O", 0.2543, 0.6242, 0.7423], ["B", 0.6619, 0.8445, 0.6612], ["B", 0.6595, 0.2909, 0.6588], ["O", 0.669, 0.343, 0.9647], ["B", 0.2839, 0.9766, 0.7379], ["Hf", 0.7136, 0.4764, 0.9328], ["O", 0.5883, 0.8351, 0.9075], ["O", 0.5981, 0.3649, 0.7632], ["Hf", 0.9276, 0.7418, 0.7211], ["O", 0.3482, 0.1529, 0.9641], ["O", 0.5798, 0.2819, 0.6821], ["O", 0.4883, 0.4686, 0.7076], ["O", 0.9141, 0.2244, 0.821], ["O", 0.7827, 0.9644, 0.671], ["O", 0.854, 0.2053, 0.91], ["O", 0.6422, 0.7062, 0.784], ["B", 0.2762, 0.6639, 0.9351], ["O", 0.3531, 0.881, 0.8472], ["O", 0.6369, 0.8118, 0.6315], ["Hf", 0.7265, 0.0207, 0.9334], ["O", 0.2702, 0.0301, 0.8239], ["O", 0.3105, 0.8724, 0.7485], ["O", 0.8324, 0.1686, 0.6285], ["O", 0.9831, 0.4926, 0.9662], ["O", 0.7959, 0.3038, 0.6655], ["O", 0.4162, 0.4902, 0.763], ["Hf", 0.5322, 0.4958, 0.7981], ["Hf", 0.6449, 0.4108, 0.7178], ["O", 0.8576, 0.6473, 0.6315], ["O", 0.325, 0.6678, 0.963], ["O", 0.5559, 0.7454, 0.6793], ["O", 0.5902, 0.3387, 0.9037], ["O", 0.1321, 0.3281, 0.9634], ["O", 0.7389, 0.3202, 0.8463], ["O", 0.5382, 0.5433, 0.9646], ["O", 0.8858, 0.9798, 0.9219], ["O", 0.4685, 0.9826, 0.6288], ["O", 0.742, 0.313, 0.796], ["B", 0.3356, 0.9137, 0.642], ["O", 0.2261, 0.1765, 0.8863], ["Hf", 0.9434, 0.5708, 0.6605], ["Hf", 0.7141, 0.2602, 0.8894], ["B", 0.874, 0.2462, 0.6528], ["O", 0.4591, 0.54, 0.8327], ["O", 0.0257, 0.0543, 0.6882], ["O", 0.2026, 0.8453, 0.6283], ["Hf", 0.4513, 0.9135, 0.885], ["B", 0.0016, 0.9894, 0.9353], ["O", 0.4051, 0.2546, 0.8487], ["B", 0.2162, 0.7276, 0.7446], ["O", 0.0058, 0.491, 0.6287], ["O", 0.0332, 0.3981, 0.783], ["O", 0.082, 0.7484, 0.682]]}, "definitions": "The barrier for holes is the channel's valence edge less the insulator's, and that for electrons is the insulator's conduction edge less the channel's. By our own rule, the glass's valence edge passes over one filled level for every 20 anions, which in oxides usually puts it 0.2 to 0.7 eV under the highest, and with nitrogen can put it further. Its conduction edge passes over up to as many empty levels that are spread over fewer than ten atoms.", "run_times": ["r²SCAN and HSE06 on the channel's crystal (8 atoms): 8 s on 16 vCPUs (Intel Xeon).", "melt, quench and vibrations of the glass with PET-MAD, 6 runs (116 atoms): 936 to 1,379 s each on 4 vCPUs (Intel Xeon).", "r²SCAN relaxation of the glass in the DFT code, 6 runs (116 atoms): 225 to 926 s each on 16 vCPUs (AMD EPYC).", "levels of the glass in the DFT code, once with HSE06 and twice with dielectric-dependent PBE0, 6 runs (116 atoms): 407 to 708 s each on 16 vCPUs (AMD EPYC, Intel Xeon).", "melt and quench of the insulator on the channel with PET-MAD, 10 runs (288 atoms): 691 to 1,654 s each on 16 vCPUs (AMD EPYC, Intel Xeon).", "r²SCAN relaxation of the stack in the DFT code, 10 runs (384 atoms): 227 to 401 s each on 16 vCPUs (Intel Xeon)."]}